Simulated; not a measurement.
{"formula": "Cd4B6O13", "space_group": "I-43m", "property": "spin–orbit splittings at the band edges", "method": {"name": "r²SCAN with spin–orbit coupling", "program": "dft", "known_error": "In our tests on 11 semiconductors with no atom heavier than tellurium, r²SCAN's split-off energies were typically 5% under the measured ones (in Carrier and Wei, arXiv:cond-mat/0403409), while its gaps are usually too narrow, and its spin splittings have had only one test against measurement (Sakano et al., arXiv:1205.3005)."}, "notes": ["The bands, and so the gap, were made self-consistent with spin–orbit coupling, with no atom moved.", "The remaining notes are on the crystal's structure and ground state.", "The gap in r²SCAN is typically 20 to 30% too narrow, by our tests."], "values": {"r²SCAN_gap_without_the_coupling_eV": 2.97, "r²SCAN_gap_with_the_coupling_eV": 2.97, "valence_top_at": "N", "conduction_bottom_at": "Γ", "valence_spin_splitting_meV": 0, "valence_spin_splitting_coefficient_α_eV_Å": "under 0.05", "conduction_spin_splitting_meV": 0, "conduction_spin_splitting_coefficient_α_eV_Å": "under 0.05"}, "structure": {"cell": {"a": 7.806}, "sites": [["Cd", "8c", 0.1586, 0.1586, 0.1586], ["B", "12d", 0.25, 0.5, 0], ["O", "2a", 0, 0, 0], ["O", "24g", 0.1462, 0.1462, 0.4387]], "relaxed_in": "r²SCAN", "starting_structure": "a calculated one from the Materials Project"}, "ground_state": {"method": "r²SCAN", "program": "dft", "energy_above_hull_meV_per_atom": 24, "magnetic_order": "none"}, "notes_on_the_results": {"notes": ["Without the coupling, neither edge is a threefold level that lies clear of the other bands, so no split-off energy is given.", "Spins at the valence edge: the band's two branches lie within 1 meV of each other. Near N they have no splitting that is linear in k, or one with a coefficient under 0.05 eV Å. The fit gives about 0.008, which is too small to be resolved here.", "Spins at the conduction edge: the band's two branches lie within 1 meV of each other. Near Γ they have no splitting that is linear in k, or one with a coefficient under 0.05 eV Å."]}, "run_times": {"this_property": ["r²SCAN+SOC single point with band energies (23 atoms, 32 k-points, with a search for the band edges over many further k-points): 49 s on 16 vCPUs (Intel Xeon)."]}}